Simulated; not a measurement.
{"title": "First ligand exchange, on hydroxylated monoclinic HfO₂(-111), with 2.3 terminal OH and 2.3 bridging OH per nm²: Mn(iPr-amd)₂ binds at O–H and loses iPr-amd as HiPr-amd", "sort": "first ligand exchange", "process": "Steps of this sort occur in a precursor's half-cycle of atomic layer deposition. These molecules and this surface are one of many combinations that were calculated for comparison, and need not be a working process.", "equation": "O–H* + Mn(iPr-amd)₂ → O–Mn(iPr-amd)* + HiPr-amd", "notation": "A star marks what is bound to the surface. iPr-amd is N,N'-diisopropylacetamidinato.", "surface": "hydroxylated monoclinic HfO₂(-111), with 2.3 terminal OH and 2.3 bridging OH per nm²", "molecules": ["Mn(iPr-amd)₂, bis(N,N'-diisopropylacetamidinato)manganese", "HiPr-amd, N,N'-diisopropylacetamidine"], "series": [{"series": "on several surfaces: Mn(iPr-amd)₂ binds at X–H and loses iPr-amd as HiPr-amd", "what_changes": "the surface", "here": "hydroxylated monoclinic HfO₂(-111), with 2.3 terminal OH and 2.3 bridging OH per nm²"}, {"series": "on hydroxylated monoclinic HfO₂(-111), with 2.3 terminal OH and 2.3 bridging OH per nm²: M(iPr-amd)₂ binds at O–H and loses iPr-amd as HiPr-amd", "what_changes": "the central atom M", "here": "Mn"}, {"series": "on hydroxylated monoclinic HfO₂(-111), with 2.3 terminal OH and 2.3 bridging OH per nm²: MnL₂ binds at O–H and loses L as HL", "what_changes": "the ligand L", "here": "iPr-amd"}], "method": {"slab": "The slab was cut from the bulk crystal, with 3 trilayers, of which the lowest is held. Water was split on it, at places that were sought with the learned potential PET-MAD and ranked in r²SCAN+rVV10. Its back has the same ending, which is held too. The cell has r²SCAN+rVV10's own lattice constants. A terminal OH can lean over to bridge two Hf at almost no change of energy, so an adsorbate can move it. On the like face of ZrO₂ every OH is bridging. For this record DFT relaxed all but the 45 held atoms of the slab's 126 (Hf₃₆H₁₂O₇₈), in a periodic cell of 11.87 by 12.09 Å at 114° (1.31 nm²) that is 30 Å high.", "dft": "Plane-wave PAW DFT in our DFT code, with a cutoff of 540 eV (around which the plane waves fade out), the Γ point alone, Gaussian smearing of 0.01 eV and a dipole correction. Each gas is one molecule in a box, at the same cutoff. Structures were converged on r²SCAN+rVV10's own forces, to 0.03 eV/Å unless a doubt says otherwise, by our optimiser, in which a learned potential only chooses the next point. Each energy is then a single point with a search for lower electronic states, magnetic ones included. The values in HSE06-D3(BJ), rev-vdW-DF2, RPBE and ωB97M-V are such single points on r²SCAN+rVV10's structures, and not those methods' own minima or saddles. RPBE has no dispersion term, so can put a state that dispersion binds, as it does a large adsorbed molecule, far too high.", "search": "Paths were searched with the potential PET-MAD (PET-MAD-S 1.6, learned from r²SCAN without spin), with D3(BJ) added. From 26 choices of reacting atoms it relaxed 288 poses with the bonds half made, tried to climb from 36 of them to saddles, and drove the bonds from 20 other starts, and found 31 paths, repeats included. The choices were of these sorts: at an OH bonded to one Hf, with that group's own hydrogen; at an OH bonded to two Hf, with that group's own hydrogen; at an OH bonded to two Hf, with the proton of a neighbour, an OH bonded to one Hf; at an OH bonded to one Hf, with the proton of a neighbour, an OH bonded to two Hf; at an O atom bonded to three Hf, with the proton of a neighbour, an OH bonded to two Hf; at an O atom bonded to three Hf, with the proton of a neighbour, an OH bonded to one Hf; at an OH bonded to one Hf, with that group's own hydrogen, from a start that also touches an O atom bonded to three Hf; at an OH bonded to two Hf, with that group's own hydrogen, from a start that also touches an OH bonded to one Hf; and 2 more. A second learned potential made 192 further searches for saddles and relaxed 200 poses of the adsorbed gas. 3 of the lowest paths were then tried in DFT. The record gives one that runs downhill from the gas if there is one, and otherwise the lowest, preferring those without side reactions. Each saddle has a negative curvature in DFT, and was followed down on both sides. A lower path, or another reaction altogether, may exist. Any barrier between the gas and the path's start wasn't searched for in DFT.", "zero_point_terms": "They are harmonic, from the vibrations of 13 atoms at and around the reacting bonds, with all the others held. Each is for r²SCAN+rVV10's own states, and needn't suit a method whose value is between others. None is given for a value whose free molecule isn't wholly among those atoms."}, "known_errors": ["This sort of step missed our check against measurements. Against 4 measured apparent activation energies, of silanes with silica's OH and of water with Al–CH₃, with zero-point terms added, r²SCAN+rVV10 was off by 0.27 eV on average (31% of their mean size), and too low in 2. On the same structures the error was 0.26 eV (30%) in HSE06-D3(BJ), 0.28 eV (33%) in rev-vdW-DF2, 0.48 eV (56%) in RPBE. Of 5 differences over 0.3 eV between those cases, r²SCAN+rVV10 had the right sign in 3, and was off by 0.45 eV (55%) on average. One reference was measured in supercritical CO₂, and one is our slope through two measured rates. No barrier of a metal precursor, or on a nitride, was checked. As a rough test of energies, one molecule's ligand exchanges in r²SCAN+rVV10 released this share of a whole cycle's measured heat, which includes the film's condensation: 72% for Al₂O₃.", "In 97 random steps of this kind, searched with one potential, a second search with twice the tries found a path more than 0.1 eV lower, or one with no barrier, in 16, where barriers averaged 0.9 eV. Three slower ones hadn't ended, and neither search can find a mechanism that wasn't among its routes.", "On our structures, mostly of non-metals, VASP's single points repeated 133 of r²SCAN+rVV10's barriers to 0.008 eV on average (1% of their mean size), and 159 reaction energies to 0.012 eV (1%). A finer k-mesh moved such values by under 0.01 eV on average (under 1%), and by 0.17 eV at most.", "Energies are electronic ones, extrapolated to no smearing, with no zero-point, thermal or entropy terms and no spin–orbit coupling. They hold for this slab and coverage, and the slab's size wasn't varied for this case."], "doubts": ["Some of these results are doubtful; see the notes after them."], "reacting_bonds": {"site_and_mechanism": "at an OH bonded to one Hf, with that group's own hydrogen", "bonds_to_form": ["H124–N131", "Mn127–O121"], "bonds_to_break": ["O121–H124"], "bonds_free_to_break_or_stay": ["Mn127–N131", "Mn127–N134"]}, "outcome": "One saddle was found on the path. The path's largest rise is from the adsorbed complex to the products apart.", "values": [{"quantity": "barrier", "definition": "The energy of the saddle less that of the adsorbed complex. The path itself starts 0.30 eV above the latter, and no barrier between those two was calculated. In RPBE, another of the path's saddles or minima gives a larger value, which is the one given.", "eV": {"r²SCAN+rVV10": 0.41, "HSE06-D3(BJ)": 0.4, "rev-vdW-DF2": 0.22, "RPBE": 0.15, "ωB97M-V": 0.67}, "agreement": "The slab's 4 methods with dispersion span 0.45 eV, or 110% of r²SCAN+rVV10's value.", "zero_point_term_to_add_eV": {"r²SCAN+rVV10": -0.11}}, {"quantity": "saddle's energy from the gas", "definition": "The energy of the saddle less that of the reactants apart. It's negative where the saddle lies below the gas's level.", "eV": {"r²SCAN+rVV10": -1.65, "HSE06-D3(BJ)": -1.92, "rev-vdW-DF2": -1.22, "RPBE": 1.61, "ωB97M-V": -1.73}, "agreement": "The slab's 4 methods with dispersion agree on the sign, and span 0.70 eV, or 42% of r²SCAN+rVV10's value. RPBE, without dispersion, has the opposite sign to r²SCAN+rVV10."}, {"quantity": "reverse barrier", "definition": "The energy of the saddle less that of the path's end.", "eV": {"r²SCAN+rVV10": 0.4, "HSE06-D3(BJ)": 0.32, "rev-vdW-DF2": 0.42, "RPBE": 0.22, "ωB97M-V": 0.48}, "agreement": "The slab's 4 methods with dispersion span 0.16 eV, or 40% of r²SCAN+rVV10's value.", "zero_point_term_to_add_eV": {"r²SCAN+rVV10": -0.17}}, {"quantity": "largest rise", "definition": "Each method's own largest rise from one state to a later one, between the reactants and the products, among the states that it calculated. In r²SCAN+rVV10 it's from the adsorbed complex to the products apart.", "eV": {"r²SCAN+rVV10": 0.9, "HSE06-D3(BJ)": 1.12, "rev-vdW-DF2": 0.78, "RPBE": 1.68, "ωB97M-V": 1.25}, "agreement": "The slab's 4 methods with dispersion span 0.47 eV, or 52% of r²SCAN+rVV10's value."}, {"quantity": "adsorption energy", "definition": "The energy of the adsorbed complex less that of the reactants apart. It's negative where the gas binds, before it reacts. Only places near the reacting sites were searched.", "eV": {"r²SCAN+rVV10": -2.06, "HSE06-D3(BJ)": -2.31, "rev-vdW-DF2": -1.45, "RPBE": 1.68, "ωB97M-V": -2.39}, "agreement": "The slab's 4 methods with dispersion agree on the sign, and span 0.94 eV, or 46% of r²SCAN+rVV10's value. RPBE, without dispersion, has the opposite sign to r²SCAN+rVV10."}, {"quantity": "reaction energy", "definition": "The energy of the products apart less that of the reactants apart. It's negative where the step releases energy. The surface after was relaxed from this path's end, and may not be in its lowest form.", "eV": {"r²SCAN+rVV10": -1.16, "HSE06-D3(BJ)": -1.2, "rev-vdW-DF2": -0.86, "RPBE": 0.83, "ωB97M-V": -1.14}, "agreement": "The slab's 4 methods with dispersion agree on the sign, and span 0.34 eV, or 29% of r²SCAN+rVV10's value. RPBE, without dispersion, has the opposite sign to r²SCAN+rVV10."}, {"quantity": "reaction energy to the lowest product found", "definition": "The same equation's energy, to the lowest product of a separate search over sites and conformers, which a learned potential proposed and DFT relaxed. No path to that product was calculated. This case's series take this value. Its route or site, before it relaxed: at an OH bonded to two Hf, with that group's own hydrogen, from a start that also touches an O atom bonded to three Hf. In it O95 is bonded to Hf97, Hf101, Hf108 and Mn127; O115 is bonded to Mn127, Hf92 and Hf108; Mn127 is bonded to O115, O121, N161 and O95.", "eV": {"r²SCAN+rVV10": -1.3, "HSE06-D3(BJ)": -1.42, "rev-vdW-DF2": -0.88, "RPBE": 0.8, "ωB97M-V": -1.44}, "agreement": "The slab's 4 methods with dispersion agree on the sign, and span 0.56 eV, or 43% of r²SCAN+rVV10's value. RPBE, without dispersion, has the opposite sign to r²SCAN+rVV10."}, {"quantity": "reaction energy before anything leaves", "definition": "The energy of the path's end less that of the reactants apart.", "eV": {"r²SCAN+rVV10": -2.05, "HSE06-D3(BJ)": -2.24, "rev-vdW-DF2": -1.64, "RPBE": 1.39, "ωB97M-V": -2.21}, "agreement": "The slab's 4 methods with dispersion agree on the sign, and span 0.60 eV, or 29% of r²SCAN+rVV10's value. RPBE, without dispersion, has the opposite sign to r²SCAN+rVV10."}, {"quantity": "desorption energy of what leaves", "definition": "The energy of the products apart less that of the path's end. It includes the surface's relaxation afterwards, and no barrier to it was searched for.", "eV": {"r²SCAN+rVV10": 0.89, "HSE06-D3(BJ)": 1.04, "rev-vdW-DF2": 0.78, "RPBE": -0.56, "ωB97M-V": 1.07}, "agreement": "The slab's 4 methods with dispersion agree on the sign, and span 0.29 eV, or 33% of r²SCAN+rVV10's value. RPBE, without dispersion, has the opposite sign to r²SCAN+rVV10."}], "rate_constants": {"about": "log₁₀ of rates in s⁻¹ over one saddle at one site, by harmonic transition-state theory. Each takes its method's energies, and r²SCAN+rVV10's quantum vibrations of the atoms that the zero-point terms cover, with those under 50 cm⁻¹ raised to that. The spread is that of the methods with dispersion. It isn't the whole error, since tunnelling, other paths, anharmonic motion and the other atoms' entropy are left out. None is given where a barrier is too low for the theory, or from a molecule that the method binds by under 3kT. They haven't been checked against measurements, and aren't rates of growth or etching.", "tables": [{"of": "From the adsorbed complex over the saddle. The molecule can desorb instead, so this doesn't rank gases by how readily they react. In RPBE another saddle or minimum gives a larger rise, so there the step is probably slower. The products lie above this saddle, so the whole step can be far slower.", "rates": [{"celsius": 100, "log10_per_second": {"r²SCAN+rVV10": 8.6, "HSE06-D3(BJ)": 8.8, "rev-vdW-DF2": 11.1, "RPBE": null, "ωB97M-V": 5.2}, "spread_in_decades": 5.9}, {"celsius": 200, "log10_per_second": {"r²SCAN+rVV10": 9.5, "HSE06-D3(BJ)": 9.7, "rev-vdW-DF2": 11.5, "RPBE": null, "ωB97M-V": 6.8}, "spread_in_decades": 4.7}, {"celsius": 300, "log10_per_second": {"r²SCAN+rVV10": 10.1, "HSE06-D3(BJ)": 10.2, "rev-vdW-DF2": 11.7, "RPBE": null, "ωB97M-V": 7.8}, "spread_in_decades": 3.9}, {"celsius": 400, "log10_per_second": {"r²SCAN+rVV10": 10.5, "HSE06-D3(BJ)": 10.6, "rev-vdW-DF2": 11.9, "RPBE": null, "ωB97M-V": 8.6}, "spread_in_decades": 3.3}]}, {"of": "Backwards from the path's end over the saddle. The molecule can desorb instead, so this doesn't rank gases by how readily they react.", "rates": [{"celsius": 100, "log10_per_second": {"r²SCAN+rVV10": 9.7, "HSE06-D3(BJ)": 10.8, "rev-vdW-DF2": 9.5, "RPBE": null, "ωB97M-V": 8.6}, "spread_in_decades": 2.2}, {"celsius": 200, "log10_per_second": {"r²SCAN+rVV10": 10.5, "HSE06-D3(BJ)": 11.4, "rev-vdW-DF2": 10.3, "RPBE": null, "ωB97M-V": 9.6}, "spread_in_decades": 1.8}, {"celsius": 300, "log10_per_second": {"r²SCAN+rVV10": 11.0, "HSE06-D3(BJ)": 11.7, "rev-vdW-DF2": 10.8, "RPBE": null, "ωB97M-V": 10.2}, "spread_in_decades": 1.5}, {"celsius": 400, "log10_per_second": {"r²SCAN+rVV10": 11.3, "HSE06-D3(BJ)": 12.0, "rev-vdW-DF2": 11.2, "RPBE": null, "ωB97M-V": 10.7}, "spread_in_decades": 1.3}]}]}, "notes": ["DFT's first path began with a bond already parted or formed, and the way there raised its top to -1.43 eV from the reactants apart in r²SCAN+rVV10. It then tried the proposed paths that start whole and whose saddles lay below that. This record gives the second path. The first's last energy is -0.64 eV."], "states": {"about": "All of these are r²SCAN+rVV10's, unless a key names another method. An atom's number is its place in the cell, and a bonded neighbour is any atom within about 1.3 times the sum of the covalent radii, which at a saddle can be a mere contact. Energies count from the surface before the step, with any arriving gas far away. An imaginary wavenumber is from DFT's curvature along a direction that the optimiser's model gave, so its size is a lower limit. Stiff vibrations are the harmonic ones above 1300 cm⁻¹, of the atoms around the reacting bonds alone. Atoms' moments are Hirshfeld's. A slab's gap and edges are those of the whole thin slab at its k-points, surface states and underside included, so they aren't the material's own. Where a molecule has no bound empty level, its LUMO is a state of its box. The dipole is the whole cell's, and is positive where its positive end is on top.", "in_order": [{"state": "the surface before the step", "is": "a minimum", "lengths_Å": {"O121–H124": 0.96}, "stiff_vibrations_per_cm": [3840], "bonded_neighbours_Å": {"O121": "H124 0.96, Hf97 2.03", "H124": "O121 0.96"}, "bader_charges_e": {"O121": -1.25, "H124": 0.57}, "gap_eV": {"r²SCAN+rVV10": 4.86, "HSE06-D3(BJ)": 5.98}, "band_edges_from_the_vacuum_eV": {"r²SCAN+rVV10": {"highest_filled": -7.01, "lowest_empty": -2.15}, "HSE06-D3(BJ)": {"highest_filled": -7.74, "lowest_empty": -1.76}}, "dipole_e_Å": 0.01}, {"state": "the arriving gas", "is": "a molecule of MnC₁₆H₃₄N₄", "lengths_Å": {"Mn127–N131": 2.09, "Mn127–N134": 2.09}, "stiff_vibrations_per_cm": [1322, 1333, 1466, 1492, 2944, 2963], "bonded_neighbours_Å": {"Mn127": "N158 2.09, N134 2.09, N161 2.09, N131 2.09", "N131": "C132 1.33, C129 1.45, Mn127 2.09", "N134": "C132 1.33, C135 1.45, Mn127 2.09"}, "bader_charges_e": {"Mn127": 1.39, "N131": -1.33, "N134": -1.34}, "moments_muB": {"molecule": 5.0, "Mn127": 4.55}, "homo_lumo_gap_eV": {"r²SCAN+rVV10": 3.2, "HSE06-D3(BJ)": 4.22}}, {"state": "the adsorbed complex", "is": "a minimum off the path, the lowest that was found with the gas whole, which may lie at another site", "energy_eV": -2.06, "lengths_Å": {"Mn127–N131": 2.12, "Mn127–N134": 2.53, "N134–Hf108": 2.39, "Mn127–O121": 2.09}, "stiff_vibrations_per_cm": [1309, 1367, 1578, 2950, 2988, 3765], "bonded_neighbours_Å": {"Hf108": "O95 2.08, O82 2.12, O115 2.16, O110 2.18, O87 2.21, O113 2.22, N134 2.39", "O121": "H124 0.96, Mn127 2.09, Hf97 2.10", "Mn127": "O121 2.09, N131 2.12, N161 2.17, N158 2.18", "N131": "C132 1.30, C129 1.46, Mn127 2.12", "N134": "C132 1.39, C135 1.49, Hf108 2.39"}, "bader_charges_e": {"Hf108": 2.73, "O121": -1.29, "Mn127": 1.44, "N131": -1.34, "N134": -1.26, "sum over the atoms from the gas": 0.06}, "moments_muB": {"cell": 5.0, "Mn127": 4.55}, "gap_eV": {"r²SCAN+rVV10": 2.33, "HSE06-D3(BJ)": 3.69}, "dipole_e_Å": 0.52, "other_bonds_since_the_reactants": "Hf108–N134 formed"}, {"state": "the path's start", "is": "a minimum", "energy_eV": -1.76, "lengths_Å": {"H124–N131": 1.93, "Mn127–O121": 2.16, "O121–H124": 0.98, "Mn127–N131": 2.39, "Mn127–N134": 2.17}, "stiff_vibrations_per_cm": [1319, 1346, 1422, 1498, 2931, 2991, 3426], "bonded_neighbours_Å": {"O121": "H124 0.98, Hf97 2.03, Mn127 2.16", "H124": "O121 0.98", "Mn127": "N158 2.12, N161 2.16, N134 2.17, N131 2.39, O121 2.16", "N131": "C132 1.32, C129 1.46, Mn127 2.39", "N134": "C132 1.34, C135 1.47, Mn127 2.17"}, "bader_charges_e": {"O121": -1.29, "H124": 0.58, "Mn127": 1.44, "N131": -1.31, "N134": -1.3, "sum over the atoms from the gas": 0.04}, "moments_muB": {"cell": 5.0, "Mn127": 4.57}, "gap_eV": {"r²SCAN+rVV10": 1.76, "HSE06-D3(BJ)": 3.07}, "dipole_e_Å": 0.13}, {"state": "the saddle", "is": "a saddle", "energy_eV": -1.65, "lengths_Å": {"H124–N131": 1.34, "Mn127–O121": 2.08, "O121–H124": 1.17, "Mn127–N131": 2.75, "Mn127–N134": 2.12}, "angles_deg": {"O121–H124–N131": 164, "Mn127–N131–H124": 53, "H124–O121–Mn127": 81, "N131–Mn127–O121": 60, "N134–Mn127–O121": 93}, "imaginary_wavenumber_per_cm": 712, "stiff_vibrations_per_cm": [1307, 1309, 1343, 1423, 1493, 1617, 2916, 2998], "bonded_neighbours_Å": {"O121": "H124 1.17, Hf97 1.98, Mn127 2.08", "H124": "O121 1.17, N131 1.34", "Mn127": "O121 2.08, N158 2.08, N134 2.12, N161 2.14", "N131": "C132 1.34, C129 1.46, H124 1.34", "N134": "C132 1.32, C135 1.46, Mn127 2.12"}, "bader_charges_e": {"O121": -1.32, "H124": 0.57, "Mn127": 1.42, "N131": -1.3, "N134": -1.32}, "moments_muB": {"cell": 5.0, "Mn127": 4.53}, "gap_eV": {"r²SCAN+rVV10": 2.38, "HSE06-D3(BJ)": 3.48}, "dipole_e_Å": 0.31}, {"state": "the path's end", "is": "a minimum", "energy_eV": -2.05, "lengths_Å": {"H124–N131": 1.03, "Mn127–O121": 1.95, "O121–H124": 2.05, "Mn127–N131": 3.2, "Mn127–N134": 2.19}, "stiff_vibrations_per_cm": [1302, 1336, 1363, 1478, 1630, 3012, 3025, 3258], "bonded_neighbours_Å": {"O121": "Hf97 1.94, Mn127 1.95", "H124": "N131 1.03", "Mn127": "O121 1.95, N158 2.09, N161 2.11, N134 2.19", "N131": "H124 1.03, C132 1.40, C129 1.51", "N134": "C132 1.29, C135 1.48, Mn127 2.19"}, "bader_charges_e": {"O121": -1.32, "H124": 0.42, "Mn127": 1.41, "N131": -1.15, "N134": -1.3}, "moments_muB": {"cell": 5.0, "Mn127": 4.48, "O121": 0.11}, "gap_eV": {"r²SCAN+rVV10": 2.48, "HSE06-D3(BJ)": 3.58}, "dipole_e_Å": 0.7}, {"state": "the surface after the step", "is": "a minimum", "lengths_Å": {"Mn127–O121": 1.87}, "bonded_neighbours_Å": {"O121": "Mn127 1.87, Hf97 1.97", "Mn127": "O121 1.87, O109 2.10, N158 2.01, N161 2.34"}, "bader_charges_e": {"O121": -1.29, "Mn127": 1.34}, "moments_muB": {"cell": 5.0, "Mn127": 4.49, "O121": 0.11}, "gap_eV": {"r²SCAN+rVV10": 2.67, "HSE06-D3(BJ)": 3.97}, "band_edges_from_the_vacuum_eV": {"r²SCAN+rVV10": {"highest_filled": -4.22, "lowest_empty": -1.55}, "HSE06-D3(BJ)": {"highest_filled": -5.0, "lowest_empty": -1.03}}, "dipole_e_Å": 0.64, "other_bonds_since_the_reactants": "Hf107–N161 and O109–Mn127 formed"}, {"state": "the leaving gas", "is": "a molecule of C₈H₁₈N₂", "lengths_Å": {"H124–N131": 1.01}, "stiff_vibrations_per_cm": [1349, 1367, 1512, 1671, 2944, 3056, 3608], "bonded_neighbours_Å": {"H124": "N131 1.01", "N131": "H124 1.01, C132 1.37, C129 1.46", "N134": "C132 1.28, C135 1.45"}, "bader_charges_e": {"H124": 0.38, "N131": -1.21, "N134": -1.26}, "homo_lumo_gap_eV": {"r²SCAN+rVV10": 4.92, "HSE06-D3(BJ)": 5.2}}]}, "structures": {"about": "Positions in Å of the reacting groups and the atoms that hold them, with the vacuum along +z. The slab is periodic in its plane, so two bonded atoms may be printed a cell apart. The minima and saddles are r²SCAN+rVV10's.", "the path's start": "Hf97 8.29 9.32 14.81; O121 8.15 9.26 16.83; H124 7.22 9.34 17.14; Mn127 8.48 8.77 18.90; C128 4.35 10.05 20.09; C129 4.98 9.95 18.70; C130 5.52 11.31 18.29; N131 6.11 9.03 18.68; C132 5.99 7.73 18.86; C133 4.66 7.02 18.90; N134 7.15 7.06 18.94; C135 7.20 5.72 19.55; C136 7.57 4.62 18.55; C137 8.21 5.76 20.69; H138 3.91 9.11 20.41; H139 5.11 10.35 20.82; H140 3.55 10.81 20.09; H141 4.20 9.64 17.99; H142 6.00 11.31 17.30; H143 6.29 11.62 18.99; H144 4.75 12.08 18.29; H145 3.87 7.63 18.44; H146 4.34 6.81 19.93; H147 4.72 6.06 18.38; H148 6.23 5.47 19.98; H149 7.70 3.67 19.07; H150 8.50 4.86 18.04; H151 6.79 4.48 17.79; H152 8.29 4.79 21.18; H153 7.92 6.51 21.44; H154 9.20 6.04 20.31; C155 11.04 6.70 17.75; C156 11.68 7.83 18.54; C157 12.58 7.25 19.64; N158 10.59 8.62 19.06; C159 10.70 9.89 19.44; C160 12.02 10.62 19.51; N161 9.54 10.45 19.76; C162 9.45 11.83 20.19; C163 9.20 12.76 19.00; C164 8.34 11.96 21.23; H165 10.23 7.14 17.16; H166 11.78 6.15 17.16; H167 10.55 5.98 18.40; H168 12.30 8.41 17.85; H169 13.10 8.04 20.18; H170 11.97 6.69 20.36; H171 13.32 6.57 19.21; H172 12.79 10.08 18.95; H173 11.94 11.62 19.09; H174 12.35 10.71 20.54; H175 10.39 12.14 20.67; H176 9.09 13.80 19.32; H177 10.02 12.71 18.28; H178 8.29 12.47 18.47; H179 8.57 11.36 22.11; H180 7.40 11.61 20.81; H181 8.21 13.00 21.54", "the saddle": "Hf97 8.27 9.31 14.89; O121 8.08 9.18 16.85; H124 7.08 9.28 17.44; Mn127 8.77 8.83 18.78; C128 4.45 10.22 19.90; C129 5.02 10.15 18.48; C130 5.66 11.49 18.16; N131 6.08 9.16 18.33; C132 6.06 7.95 18.90; C133 4.76 7.20 19.10; N134 7.24 7.42 19.19; C135 7.35 6.09 19.80; C136 7.63 4.99 18.78; C137 8.45 6.15 20.85; H138 3.88 9.33 20.18; H139 5.26 10.36 20.62; H140 3.77 11.08 19.98; H141 4.18 9.95 17.78; H142 6.17 11.51 17.19; H143 6.42 11.71 18.91; H144 4.93 12.31 18.17; H145 3.94 7.73 18.63; H146 4.52 7.05 20.15; H147 4.85 6.21 18.65; H148 6.41 5.84 20.31; H149 7.80 4.03 19.29; H150 8.53 5.23 18.20; H151 6.81 4.86 18.07; H152 8.57 5.19 21.35; H153 8.22 6.91 21.61; H154 9.40 6.43 20.39; C155 11.20 6.65 17.78; C156 11.89 7.79 18.50; C157 12.79 7.24 19.61; N158 10.83 8.64 18.99; C159 10.97 9.91 19.36; C160 12.30 10.60 19.46; N161 9.81 10.50 19.62; C162 9.71 11.87 20.09; C163 9.47 12.84 18.93; C164 8.59 11.95 21.12; H165 10.37 7.08 17.20; H166 11.89 6.04 17.19; H167 10.71 5.97 18.49; H168 12.51 8.32 17.77; H169 13.35 8.03 20.11; H170 12.18 6.73 20.36; H171 13.50 6.51 19.20; H172 13.06 10.06 18.90; H173 12.25 11.62 19.08; H174 12.63 10.65 20.51; H175 10.65 12.16 20.60; H176 9.34 13.86 19.29; H177 10.31 12.82 18.23; H178 8.58 12.55 18.38; H179 8.80 11.30 21.97; H180 7.65 11.63 20.68; H181 8.47 12.97 21.49", "the path's end": "Hf97 8.24 9.26 14.93; O121 7.95 8.74 16.79; H124 6.11 8.60 17.66; Mn127 8.38 8.49 18.67; C128 4.19 8.66 20.12; C129 4.24 8.87 18.60; C130 4.55 10.33 18.33; N131 5.30 8.03 17.94; C132 5.74 6.92 18.66; C133 4.74 5.82 18.79; N134 6.96 6.88 19.09; C135 7.46 5.64 19.71; C136 8.01 4.70 18.64; C137 8.51 6.00 20.75; H138 3.90 7.65 20.40; H139 5.16 8.89 20.57; H140 3.45 9.34 20.54; H141 3.27 8.62 18.15; H142 4.45 10.57 17.27; H143 5.56 10.58 18.66; H144 3.85 10.96 18.87; H145 3.74 6.19 18.56; H146 4.73 5.35 19.77; H147 4.98 5.05 18.04; H148 6.64 5.13 20.22; H149 8.45 3.82 19.11; H150 8.77 5.19 18.04; H151 7.23 4.36 17.95; H152 8.88 5.10 21.24; H153 8.10 6.66 21.51; H154 9.36 6.51 20.29; C155 11.19 6.70 17.82; C156 11.63 7.95 18.57; C157 12.60 7.58 19.69; N158 10.42 8.57 19.07; C159 10.31 9.86 19.41; C160 11.48 10.81 19.45; N161 9.06 10.22 19.67; C162 8.70 11.58 20.01; C163 8.32 12.37 18.76; C164 7.56 11.56 21.01; H165 10.31 6.97 17.22; H166 12.00 6.26 17.25; H167 10.84 5.94 18.52; H168 12.15 8.61 17.85; H169 12.97 8.46 20.21; H170 12.10 6.94 20.42; H171 13.45 7.02 19.29; H172 12.35 10.39 18.94; H173 11.23 11.76 18.97; H174 11.76 11.03 20.48; H175 9.55 12.08 20.49; H176 8.00 13.39 19.00; H177 9.15 12.44 18.05; H178 7.49 11.88 18.23; H179 7.85 11.02 21.92; H180 6.69 11.05 20.58; H181 7.25 12.57 21.29"}, "notes_on_the_results": {"doubts": ["The program warned of the lowest product in HSE06-D3(BJ) (dispersion reference change).", "One of the potential's lowest adsorbed complexes reacted as DFT relaxed it, by this step or another, so there may be a way with no barrier, or a deeper well before the saddle.", "In the saddle the molecule comes within 2.7 Å of its periodic image, so the values are those of a crowded layer."]}, "run_times": ["search for the step's paths with the learned potential PET-MAD and D3(BJ) (181 atoms): 14,509 s on 16 vCPUs (AMD EPYC).", "first guesses at the step's saddles with the learned potential PET-MAD and D3(BJ) (181 atoms): 1,139 s on 16 vCPUs (AMD EPYC).", "searches for saddles and their ends with a learned potential, and not DFT, 3 runs (181 atoms): 19 to 168 s each on one shared H100.", "turning groups about their bonds, with no energies: 8 s on 4 vCPUs (Intel Xeon).", "relaxations with a learned potential, and not DFT, 2 runs (153 to 181 atoms): 35 to 61 s each on one shared H100.", "checks of the proposed structures with the learned potential PET-MAD and D3(BJ), 2 runs (181 atoms): 218 to 1,662 s each on 8 vCPUs (AMD EPYC, Intel Xeon).", "r²SCAN+rVV10 relaxation in our DFT code, with the learned potential PET-MAD choosing the steps, 12 runs (126 to 181 atoms): 46 to 3,019 s each on 16 vCPUs (AMD EPYC, Intel Xeon).", "r²SCAN+rVV10 single point in our DFT code, with a search for lower electronic states, 24 runs (126 to 181 atoms): 105 to 1,025 s each on 16 vCPUs (AMD EPYC, Intel Xeon, Intel Xeon 6975P-C, Intel Xeon Platinum 8259CL).", "r²SCAN+rVV10 relaxation of a molecule in our DFT code, with the learned potential PET-MAD choosing the steps (55 atoms): 225 s on 16 vCPUs (AMD EPYC).", "r²SCAN+rVV10 single point of a molecule in our DFT code, with a search for lower electronic states (55 atoms): 365 s on 16 vCPUs (Intel Xeon).", "r²SCAN+rVV10 search for saddles and their ends in our DFT code, with the learned potential PET-MAD choosing the steps, 4 runs (181 atoms): 2,610 to 22,181 s each on 16 vCPUs (AMD EPYC, Intel Xeon).", "search for the lowest product with the learned potential PET-MAD and D3(BJ) (181 atoms): 932 s on 16 vCPUs (AMD EPYC).", "relaxations with the learned potential PET-MAD and D3(BJ) (153 atoms): 220 s on 16 vCPUs (AMD EPYC).", "r²SCAN+rVV10 relaxation of a molecule in our DFT code, with the learned potential PET-MAD choosing the steps, 3 runs (28 atoms): 64 to 120 s each on 8 vCPUs (AMD EPYC, Intel Xeon).", "r²SCAN+rVV10 single point of a molecule in our DFT code, with a search for lower electronic states, 3 runs (28 atoms): 70 to 98 s each on 8 vCPUs (AMD EPYC 9755, Intel Xeon).", "rev-vdW-DF2 single point in our DFT code, with a search for lower electronic states, 2 runs (126 to 153 atoms): 72 to 193 s each on 16 vCPUs (AMD EPYC, Intel Xeon 6975P-C).", "RPBE single point in our DFT code, with a search for lower electronic states, 2 runs (126 to 153 atoms): 60 to 109 s each on 16 vCPUs (AMD EPYC).", "HSE06-D3(BJ) single point in our DFT code, with a search for lower electronic states (153 atoms): 27 s on one H100.", "ωB97M-V single point in our DFT code, with a search for lower electronic states (153 atoms): 72 s on one H100.", "rev-vdW-DF2 single point of a molecule in our DFT code, with a search for lower electronic states (55 atoms): 166 s on 16 vCPUs (Intel Xeon).", "RPBE single point of a molecule in our DFT code, with a search for lower electronic states (55 atoms): 89 s on 16 vCPUs (Intel Xeon).", "HSE06-D3(BJ) single point of a molecule in our DFT code, with a search for lower electronic states, 2 runs (28 to 55 atoms): 11 to 15 s each on one H100.", "ωB97M-V single point of a molecule in our DFT code, with a search for lower electronic states, 2 runs (28 to 55 atoms): 21 to 36 s each on one H100.", "rev-vdW-DF2 single point of a molecule in our DFT code, with a search for lower electronic states (28 atoms): 89 s on 8 vCPUs (Intel Xeon).", "RPBE single point of a molecule in our DFT code, with a search for lower electronic states (28 atoms): 51 s on 8 vCPUs (Intel Xeon).", "HSE06-D3(BJ) single point in our DFT code, with a search for lower electronic states (126 atoms): 18 s on one H200.", "ωB97M-V single point in our DFT code, with a search for lower electronic states (126 atoms): 56 s on one H200.", "rev-vdW-DF2 single points on 8 structures in our DFT code, with a search for lower electronic states (181 atoms): 1,004 s on 16 vCPUs (AMD EPYC).", "RPBE single points on 8 structures in our DFT code, with a search for lower electronic states (181 atoms): 861 s on 16 vCPUs (AMD EPYC).", "HSE06-D3(BJ) single points on 8 structures in our DFT code, with a search for lower electronic states (181 atoms): 219 s on one H100.", "ωB97M-V single points on 8 structures in our DFT code, with a search for lower electronic states (181 atoms): 598 s on one H100.", "r²SCAN+rVV10 force constants by finite differences in our DFT code, 16 runs (55 to 181 atoms): 236 to 8,797 s each on 16 vCPUs (AMD EPYC, Intel Xeon, Intel Xeon 6975P-C).", "r²SCAN+rVV10 force constants by finite differences in our DFT code (28 atoms): 458 s on 8 vCPUs (AMD EPYC).", "rev-vdW-DF2 single points on 5 structures in our DFT code, with a search for lower electronic states (181 atoms): 724 s on 16 vCPUs (AMD EPYC).", "RPBE single points on 5 structures in our DFT code, with a search for lower electronic states (181 atoms): 588 s on 16 vCPUs (AMD EPYC).", "HSE06-D3(BJ) single points on 5 structures in our DFT code, with a search for lower electronic states (181 atoms): 132 s on one H100.", "ωB97M-V single points on 5 structures in our DFT code, with a search for lower electronic states (181 atoms): 346 s on one H100."]}